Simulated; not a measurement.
{"formula": "Pr5C2Br8", "space_group": "P-1", "property": "orbital make-up of the electronic states", "method": {"name": "r²SCAN+rVV10, with Löwdin's projections of the states", "program": "our DFT code", "known_error": "In our tests on 61 crystals, our DFT code and VASP agreed within 0.05 eV on a centre and 1 point on a share nine times in ten, but another choice of orbitals often changes a share by 10 to 60% of itself, and typically moves a centre by 0.1 eV, or by 0.3 for an early metal's d and 0.7 for a metal's p."}, "notes": ["Our DFT code projects the states on free atoms' orbitals, made orthogonal by Löwdin's method, and our own script averages over energy, so counts and shares are approximate.", "A shell's centre is the mean energy of the middle 80% of its filled states, over all its element's atoms, and its marks are the means around their 10% and 90% points. Its count includes its share of the bonds, so a formally empty shell has one too.", "Energies are from the valence-band top, and states are counted down to −17 eV. A shell may have gaps between its marks, so its centre is a mean and needn't be a level. Weight in a distant band can pull a mark far out, and the centre too.", "The shares of the highest filled and the lowest empty state are means over any states that are degenerate with them. Those within 0.3 eV can differ, since a flatter band nearby can outweigh that state.", "The rest of the states lies in shells that aren't named, such as most elements' outer s, or in no orbital, as between the atoms. Most metals' empty p shells aren't projected on, so their neighbours' counts and shares take in part of that weight.", "The d shell of Pr is wide enough to take in part of the neighbours' states, so its weight in the filled states can be too high.", "These states are calculated without spin–orbit coupling, which would split Br 4p.", "The remaining notes are on the crystal's structure and ground state.", "Pr is calculated as trivalent, with its 4f electrons held in the core, so their moment and levels are left out. Its PAW file is pslibrary's, regenerated with an added f projector that was set by agreement with VASP."], "caution": "The crystal's structure or ground state is in some doubt; see the notes after the results.", "structure": {"cell": {"a": 9.139, "b": 12.229, "c": 16.758, "alpha": 100.19, "beta": 89.89, "gamma": 95.75}, "sites": [["Pr", "2i", 0.0528, 0.242, 0.2546], ["Pr", "2i", 0.0851, 0.9333, 0.115], ["Pr", "2i", 0.1199, 0.1489, 0.4671], ["Pr", "2i", 0.1626, 0.014, 0.6987], ["Pr", "2i", 0.182, 0.8693, 0.3232], ["Pr", "2i", 0.2431, 0.498, 0.1967], ["Pr", "2i", 0.3255, 0.2309, 0.0544], ["Pr", "2i", 0.3368, 0.435, 0.4095], ["Pr", "2i", 0.3737, 0.1299, 0.2736], ["Pr", "2i", 0.41, 0.6124, 0.7767], ["C", "2i", 0.1011, 0.0233, 0.2486], ["C", "2i", 0.1082, 0.0723, 0.3307], ["C", "2i", 0.3201, 0.2968, 0.1933], ["C", "2i", 0.3245, 0.3466, 0.2756], ["Br", "2i", 0.007, 0.8522, 0.9291], ["Br", "2i", 0.0176, 0.3582, 0.4322], ["Br", "2i", 0.0729, 0.5486, 0.7822], ["Br", "2i", 0.1238, 0.2329, 0.6561], ["Br", "2i", 0.1613, 0.7259, 0.1589], ["Br", "2i", 0.2048, 0.9311, 0.5129], ["Br", "2i", 0.2087, 0.429, 0.0192], ["Br", "2i", 0.2363, 0.1237, 0.8695], ["Br", "2i", 0.2487, 0.6433, 0.3678], ["Br", "2i", 0.2854, 0.8113, 0.7306], ["Br", "2i", 0.3435, 0.5005, 0.6007], ["Br", "2i", 0.3614, 0.7073, 0.9491], ["Br", "2i", 0.4004, 0.0084, 0.0955], ["Br", "2i", 0.4366, 0.2237, 0.4572], ["Br", "2i", 0.457, 0.3975, 0.815], ["Br", "2i", 0.4997, 0.9238, 0.3196]], "relaxed_in": "r²SCAN+rVV10", "starting_structure": "a calculated one from the Materials Project"}, "values": {"filled_shells": {"Pr 5d": {"electrons_per_atom": 1.9, "centre_eV": null, "lower_mark_eV": null, "upper_mark_eV": -0.5}, "C 2p": {"electrons_per_atom": 3.1, "centre_eV": -3.92, "lower_mark_eV": null, "upper_mark_eV": -1.1}, "Br 4p": {"electrons_per_atom": 5.3, "centre_eV": -4.65, "lower_mark_eV": -5.8, "upper_mark_eV": -3.6}}, "shares_within_0.3_eV_of_the_valence_band_top_percent": {"Pr 5d": 93, "Br 4p": 4, "C 2p": 1, "the rest": 3}, "shares_within_0.3_eV_of_the_conduction_band_bottom_percent": {"Pr 5d": 84, "Br 4p": 11, "C 2p": 1, "the rest": 5}, "shares_of_the_highest_filled_state_percent": {"Pr 5d": 94, "Br 4p": 3, "the rest": 2}, "shares_of_the_lowest_empty_state_percent": {"Pr 5d": 83, "Br 4p": 11, "C 2p": 1, "the rest": 5}}, "ground_state": {"method": "r²SCAN+rVV10", "program": "our DFT code", "energy_above_hull_meV_per_atom": 0, "magnetic_order_without_4f_moments": "none"}, "notes_on_the_results": {"notes": ["Part of Pr 5d lies far down, among the s bands, which pull its lower mark down to −9.5 eV, and can pull its centre too, which comes out at −3.70 eV, so neither is given as a value.", "Part of C 2p lies far down, among the s bands, which pull its lower mark down to −8.6 eV, so that isn't given as a value.", "The remaining notes are on the crystal's structure and ground state.", "In r²SCAN+rVV10, a gap as narrow as this crystal's is often half the real one, or less."]}, "run_times": {"this_property": ["Our DFT code, r²SCAN+rVV10 single point with density of states (60 atoms, 36 k-points, 120-point k-mesh for the density of states): 13 min on 16 vCPUs (AMD EPYC)."]}}